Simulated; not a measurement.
{"formula": "CuMnS2", "space_group": "R3m", "property": "altermagnetism and spin splitting", "method": {"name": "r²SCAN", "program": "dft", "known_error": "Its classing of a given order agreed with a second analysis for all 137 antiferromagnets in our tests, so it is as sure as the calculated order and structure."}, "notes": ["The remaining notes are on the crystal's structure and ground state.", "Another structure of this formula, one from OQMD in space group I-42d, lies 16 meV per atom below the crystal.", "Without a U, r²SCAN can turn an insulating sulfide or selenide with moments into a metal, as r²SCAN did GaV₄S₈ in our tests, though most such metals had no gap in HSE06 either.", "r²SCAN can give a metal moments that are too large, or that the real one lacks, and can choose the wrong order."], "caution": "The crystal's structure or ground state is in some doubt; see the notes after the results.", "structure": {"cell": {"a": 3.763, "c": 18.498}, "sites": [["Cu", "3a", 0, 0, 0], ["Mn", "3a", 0, 0, 0.4931], ["S", "3a", 0, 0, 0.3675], ["S", "3a", 0, 0, 0.875]], "relaxed_in": "r²SCAN", "starting_structure": "a calculated one from the Alexandria database"}, "values": {"is_altermagnet": false, "largest_spin_moment_within_a_sphere_μB": 3.87}, "ground_state": {"method": "r²SCAN", "program": "dft", "energy_above_hull_meV_per_atom": 30, "magnetic_order": "antiferromagnetic"}, "notes_on_the_results": {"notes": ["In the calculated order, spins are opposed in 2/3 of the Mn–Mn pairs at 3.76 Å. The real crystal's pattern can be another.", "It isn't an altermagnet, since a translation takes one spin's atoms to the other's, which makes the two spins' bands the same at every k-point. None of the orders that were searched is one.", "The remaining notes are on the crystal's structure and ground state.", "In its magnetic order, a distortion strains the crystal by up to 0.4% and shifts atoms by up to 0.01 Å, which is averaged out in the structure that is given."]}}